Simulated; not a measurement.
{"reaction": "[Ni(H₂O)₆]³⁺ + e⁻ ⇌ [Ni(H₂O)₆]²⁺", "what": "Reduction of Ni(III) with only water's ligands, at a net charge of +3, to Ni(II), with no proton", "about": "An equilibrium in water at 25 °C and infinite dilution, of the sort that decides what wet etches, cleans and polishes dissolve and keep in solution. A complex here has one central atom, and is given in its lowest form found, with whatever number of bound waters that has. Ions and ligands are crossed to fill series, so many of these species would really precipitate, polymerise or react further, or form too slowly to be seen, and none of that is considered.", "series": ["Reduction of M(III) with only water's ligands, at a net charge of +3, to M(II), with no proton", "Reduction of Ni(III) with only water's ligands, at a net charge of q, to Ni(II), with no proton"], "method": {"solvent": "There are two models of the water, both inside a continuum. The fuller one gives each solute 12 explicit outer waters, beyond any that are bound to its centre. The other has no outer waters. The continuum has no hydrogen bonds, and hydrates small or highly charged ions too weakly, so without outer waters a reaction that neutralises charge is often too favourable by many powers of ten.", "structures": "The learned potential OrbMol-v2, with a cheap continuum and corrections from DFT, searched the number of bound waters, the donors, the protons' places, the shape and the conformation. The lowest forms were then relaxed in B3LYP-D4 by PySCF, in C-PCM water with SMD's radii, with def2-SVP on H to F, def2-TZVP on heavier atoms (less the main groups' f functions), and diffuse functions on N, chalcogens and halogens. They were ranked by their free energy in ωB97M-V, the main method, less 8 kJ/mol for each bound water, which is our estimate of its gain from outer waters. The lowest was given outer waters, as were any close second and any likely form with one or two more bound waters, which may last only among outer ones. The lowest of those was then taken, by that method and the potential's vibrations, or by DFT's own where those were in doubt. It's used in every method. The model with no outer waters uses the form from which that cluster was begun, which needn't be its own lowest. Except under its clusters, a species is described below as it is with no outer waters.", "outer_waters": "The learned potential searched about 250 arrangements of the outer waters on that form, and B3LYP-D4 relaxed the whole of the likeliest cluster in which the solute keeps its protons and ligands. Its vibrations are from one-sided differences of DFT's forces, less the potential's estimate of their anharmonic error. A solute X has the chemical potential of X(H₂O)₁₂, less that of (H₂O)₁₂ at a twelfth of the liquid's concentration. One minimum so stands for the liquid's many arrangements. Bound waters may come off as it relaxes, which leaves more than 12 outer ones, and those further ones are subtracted at water's own chemical potential. The solute's conformation isn't searched again among the waters, so it may keep an inner hydrogen bond that they would really open. A free ligand, or an ion with only water's ligands, usually has the mean of two or three independent searches. Any CCSD(T) value with outer waters is ωB97M-V's, plus what CCSD(T) changes in the reaction without them, in which each proton is for this counted as H₃O⁺ less H₂O. There is none if a species has another form among the waters.", "free_energies": "All methods share the terms for nuclear motion: a rigid rotor with B3LYP-D4's unscaled harmonic vibrations, from differences of its forces, with Grimme's free-rotor entropy for modes under about 100 cm⁻¹. Small imaginary wavenumbers, which waters' nearly free turns often give, count as real. The terms include the spin's multiplicity and the symmetry number, which for a complex and its clusters is that of its donors on the nearest ideal polyhedron, halved if it's chiral and its ligand isn't. A linear complex has the whole molecule's, if that is larger. Other forms, conformers and orbital degeneracy aren't counted. Solutes are at 1 mol/L, and water is the pure liquid.", "energies": "Final energies are single points by PySCF, in the def2-TZVPD basis with density fitting, in SMD's continuum of water at 25 °C, with SMD18's radii for Br and I and at least 2 Å for each metal. Elements past Kr have def2's scalar-relativistic core potentials, and there is no other relativity, no spin–orbit coupling and no counterpoise correction. The second continuum is C-PCM, with 1.2 times the van der Waals radii (1.32 Å for H, and at least 2.4 Å for metals) and no surface tensions. The values in a vacuum are on the same structures. There most ions with two or more negative charges don't bind their last electrons, which only the basis holds in. Open shells are unrestricted. Several fillings of the centre's open shell were tried where its levels lie close. ", "water": "With outer waters, a water molecule's chemical potential is the step from (H₂O)₁₂ to (H₂O)₁₃, by the means of about 16 searches of each. Without them, it's that of one molecule in the continuum, at 55.34 mol/L.", "protons": "With outer waters, the proton's chemical potential is calculated, as the step from (H₂O)₁₂ to H⁺(H₂O)₁₂. Without them it isn't calculated: its hydration free energy is −1112.5 kJ/mol, which Tissandier and colleagues derived from measurements (as given by Kelly, Cramer and Truhlar, J. Phys. Chem. B 111, 408).", "electrons": "The electron is at the standard hydrogen electrode, with H₂ gas at 1 bar calculated in the same method.", "properties": "Charges, spins and Wiberg's bond orders are of ωB97M-V's orbitals in SMD, in intrinsic atomic orbitals that are built on the free atoms' Hartree–Fock orbitals. The frontier levels are that calculation's too, where the lowest empty one is often a diffuse state, and the dipole is about the centre of mass.", "tests": "Of 464 species that were searched again with twice the starts, 13 came out over 14 kJ/mol lower with outer waters, which is 2.5 powers of ten in a constant, and 13 as much higher. The largest fall was 25 kJ/mol. Of 925 searches of outer waters on ions that had several, 1 ended over 25 kJ/mol above their middle one, or the lower of two. Such a stray is left out, but wouldn't be noticed in a complex with a ligand, which nearly always has only one. In 189 reactions with no outer waters, ωB97M-V/def2-QZVPPD was 2.9 kJ/mol from the main method on average (4.2% of their free energies' mean size). In 189 reactions with no outer waters, ωB97M-V by Psi4 was 0.9 kJ/mol from the main method on average (1.3% of their free energies' mean size).", "runs": "The runs below include those on rival forms, whose warnings needn't apply to the forms that are used."}, "results": [{"model": "with 12 outer waters", "equation": "[Ni(H₂O)₆]³⁺ + e⁻ ⇌ [Ni(H₂O)₆]²⁺", "known_error": "Against 76 potentials that were measured, or follow from measured constants, ωB97M-V's values with 12 outer waters were 0.20 V off on average (34% of their mean size), with a mean error of +0.12. The other methods' average misses were: PBE0-D3(BJ) 0.19, r²SCAN-D4 0.31, CCSD(T) 0.08 (on 12). Between like-charged cases that differ only in the ion or the ligand, the 104 changes were off by 35% of their measured mean size, and 96% of the 83 of 0.2 V or more had the right sign. Within one oxidation state, the 46 changes were off by 14% of their measured mean size, and 100% of the 35 of 0.2 V or more had the right sign. The check of ωB97M-V, whose marks were 0.3 V, 50% and 85%, was passed. For the 11 with this case's charges, the mean error was +0.10, with a standard deviation of 0.11. For the 47 with only water's ligands, the mean error was +0.14, with a standard deviation of 0.27. Too few have this ion to give an error for those.", "scatter": "Independent searches of one solute's outer waters scatter by about 6 kJ/mol, which here is a standard deviation of about 0.05 in the value.", "standard potential against the hydrogen electrode, in V": {"ωB97M-V": 2.82, "PBE0-D3(BJ)": 2.73, "r²SCAN-D4": 1.96}, "agreement": "The 3 methods agree in sign, and span 0.86, or 30% of ωB97M-V's value. They share the structures and the model of the water, whose errors aren't in that spread."}, {"model": "with no outer waters", "equation": "[Ni(H₂O)₆]³⁺ + e⁻ ⇌ [Ni(H₂O)₆]²⁺", "known_error": "Against 76 potentials that were measured, or follow from measured constants, ωB97M-V's values with no outer waters were 0.47 V off on average (83% of their mean size), with a mean error of +0.43. The other methods' average misses were: PBE0-D3(BJ) 0.36, r²SCAN-D4 0.27, LC-ωPBE-D3(BJ) 0.44, CCSD(T) 0.29 (on 12). Between like-charged cases that differ only in the ion or the ligand, the 104 changes were off by 29% of their measured mean size, and 99% of the 83 of 0.2 V or more had the right sign. Within one oxidation state, the 46 changes were off by 18% of their measured mean size, and 100% of the 35 of 0.2 V or more had the right sign. The check of ωB97M-V, whose marks were 0.3 V, 50% and 85%, was missed. For the 11 with this case's charges, the mean error was +0.71, with a standard deviation of 0.29. For the 47 with only water's ligands, the mean error was +0.43, with a standard deviation of 0.37. Too few have this ion to give an error for those.", "standard potential against the hydrogen electrode, in V": {"ωB97M-V": 3.98, "PBE0-D3(BJ)": 3.73, "r²SCAN-D4": 3.06, "LC-ωPBE-D3(BJ)": 3.73}, "agreement": "The 4 methods agree in sign, and span 0.92, or 23% of ωB97M-V's value. They share the structures and the model of the water, whose errors aren't in that spread.", "in_another_continuum": {"ωB97M-V in C-PCM": 4.7}}], "free_energy's_parts_kJ_per_mol, with H₂ as the reductant": {"ωB97M-V energy in a vacuum": -353.3, "ωB97M-V SMD solvation": 1125.1, "the protons' cited hydration": -1112.5, "B3LYP-D4 nuclear motion, with spin and symmetry": -43.3, "total with no outer waters": -384.0, "ωB97M-V change to the model with outer waters": 112.1, "total with 12 outer waters": -271.9}, "species": [{"species": "[Ni(H₂O)₆]³⁺", "spin": "doublet", "spins_tried": ["doublet", "quartet"], "ωB97M-V_⟨S²⟩": 0.767, "coordination_number": 6, "shape": "octahedral", "bonds_to_the_centre": [{"donor": "H₂O", "B3LYP-D4_lengths_Å": [1.902, 1.902, 1.905, 1.905, 2.086, 2.086], "ωB97M-V_bond_orders": [0.37, 0.37, 0.37, 0.37, 0.21, 0.21]}], "ωB97M-V_charges_e": {"Ni": 1.63, "H₂O, on average": 0.23}, "ωB97M-V_spin_on_the_centre": 0.87, "most_positive_proton": {"on": "O", "ωB97M-V_charge_e": 0.469, "B3LYP-D4_bond_length_Å": 0.979}, "ωB97M-V_levels_eV": {"highest filled": -12.352, "lowest empty": -4.164}, "ωB97M-V_dipole_D": 0.01, "ωB97M-V_SMD_solvation_energy_kJ_per_mol": -2041.7, "B3LYP-D4_zero_point_energy_kJ_per_mol": 407.7, "symmetry_number": 24, "searched": {"relaxations by the learned potential": 792, "constitutions ranked by DFT": 17, "forms that DFT began to relax": 22}, "other_forms": [{"form": "[Ni(H₂O)₆]³⁺", "spin": "doublet", "shape": "octahedral", "donors": {"H₂O": 6}, "free_energy_above_it_with_no_outer_waters_kJ_per_mol": {"ωB97M-V": -3.9, "PBE0-D3(BJ)": -3.6, "r²SCAN-D4": -3.5, "LC-ωPBE-D3(BJ)": -3.7}}, {"form": "[Ni(H₂O)₆]³⁺", "spin": "quartet", "shape": "octahedral", "donors": {"H₂O": 6}, "free_energy_above_it_with_no_outer_waters_kJ_per_mol": {"ωB97M-V": 32.8, "PBE0-D3(BJ)": 21.9, "r²SCAN-D4": 39.4, "LC-ωPBE-D3(BJ)": 42.4}}], "B3LYP-D4_harmonic_wavenumbers_cm⁻¹": "104 113 132 150 150 157 171 181 186 201 205 232 238 248 250 265 349 363 505 514 555 558 675 684 695 701 717 742 750 838 850 878 893 1564 1565 1580 1583 1590 1593 3633 3639 3640 3657 3712 3716 3717 3717 3717 3718 3789 3789", "B3LYP-D4_atoms_Å": "Ni 0.000 0.000 0.000; O 0.630 0.957 1.522; O 1.955 -0.509 -0.521; O -0.630 -0.957 -1.522; O 0.092 1.609 -1.011; O -0.092 -1.609 1.011; O -1.955 0.510 0.521; H 1.008 1.822 1.261; H -0.801 1.946 -1.228; H -0.564 -1.493 1.861; H -2.046 0.746 1.461; H 2.045 -0.746 -1.462; H -1.339 -0.482 -2.001; H -1.006 -1.823 -1.261; H 1.338 0.481 2.003; H 2.596 0.207 -0.366; H -2.596 -0.207 0.365; H 0.563 1.492 -1.861; H 0.802 -1.945 1.229", "its_clusters_with_outer_waters": [{"hydrogen_bonds_given_to_the_outer_waters": 12, "hydrogen_bonds_taken_from_them": 2, "ωB97M-V_charge_on_them_e": 1.05, "B3LYP-D4_bonds_to_the_centre_Å": {"H₂O": [1.88, 1.898, 1.901, 1.921, 2.085, 2.132]}, "ωB97M-V_chemical_potential_less_that_with_no_outer_waters_kJ_per_mol": -124.7}, {"hydrogen_bonds_given_to_the_outer_waters": 12, "hydrogen_bonds_taken_from_them": 2, "ωB97M-V_charge_on_them_e": 1.05, "B3LYP-D4_bonds_to_the_centre_Å": {"H₂O": [1.882, 1.9, 1.903, 1.912, 2.108, 2.131]}, "ωB97M-V_chemical_potential_less_that_with_no_outer_waters_kJ_per_mol": -124.3}], "the_first_cluster's_B3LYP-D4_atoms_Å": "Ni 0.000 0.000 0.000; O 0.610 1.050 1.458; O 2.005 -0.469 -0.552; O -0.632 -1.047 -1.481; O 0.032 1.554 -1.058; O -0.055 -1.559 1.086; O -1.960 0.457 0.544; H 1.125 1.861 1.182; H -0.875 1.822 -1.433; H -0.427 -1.383 2.012; H -2.054 0.713 1.492; H 2.010 -0.830 -1.471; H -1.454 -0.668 -1.921; H -0.921 -1.953 -1.160; H 1.160 0.548 2.153; H 2.591 0.335 -0.593; H -2.598 -0.281 0.381; H 0.679 1.513 -1.846; H 0.864 -1.927 1.238; O 3.496 1.751 -0.856; H 3.106 2.400 -0.225; H 4.454 1.768 -0.716; O -1.592 -3.368 -0.608; H -1.598 -4.167 -1.160; H -1.089 -3.595 0.192; O -0.827 -1.114 3.540; H -1.304 -1.814 4.011; H -1.410 -0.317 3.549; O 1.638 -1.209 -3.158; H 1.956 -1.961 -3.681; H 0.712 -1.404 -2.919; O 1.841 -0.259 3.333; H 1.005 -0.634 3.681; H 2.254 -1.005 2.850; O 2.002 3.261 0.875; H 2.395 3.675 1.661; H 1.475 3.959 0.452; O -2.953 -0.279 -2.484; H -3.242 -0.666 -3.324; H -3.456 -0.738 -1.770; O -2.200 2.307 -2.144; H -2.640 1.439 -2.305; H -2.779 2.782 -1.527; O -3.644 -1.557 -0.189; H -3.078 -2.358 -0.259; H -4.457 -1.825 0.264; O 1.739 1.576 -3.011; H 1.794 0.632 -3.274; H 2.525 1.716 -2.440; O 2.491 -2.232 1.450; H 2.871 -3.113 1.313; H 2.668 -1.710 0.635; O -2.264 1.174 3.189; H -3.176 1.270 3.504; H -1.810 1.989 3.459"}, {"species": "[Ni(H₂O)₆]²⁺", "spin": "triplet", "spins_tried": ["triplet"], "ωB97M-V_⟨S²⟩": 2.003, "coordination_number": 6, "shape": "octahedral", "bonds_to_the_centre": [{"donor": "H₂O", "B3LYP-D4_lengths_Å": [2.083, 2.084, 2.085, 2.086, 2.086, 2.088], "ωB97M-V_bond_orders": [0.17, 0.17, 0.17, 0.17, 0.17, 0.16]}], "ωB97M-V_charges_e": {"Ni": 1.42, "H₂O, on average": 0.1}, "ωB97M-V_spin_on_the_centre": 1.78, "most_positive_proton": {"on": "O", "ωB97M-V_charge_e": 0.436, "B3LYP-D4_bond_length_Å": 0.972}, "ωB97M-V_levels_eV": {"highest filled": -11.33, "lowest empty": 0.349}, "ωB97M-V_dipole_D": 3.65, "ωB97M-V_SMD_solvation_energy_kJ_per_mol": -916.6, "B3LYP-D4_zero_point_energy_kJ_per_mol": 390.5, "B3LYP-D4_symmetric_stretch_of_the_bonds_to_the_centre_cm⁻¹": 361, "symmetry_number": 24, "searched": {"relaxations by the learned potential": 264, "constitutions ranked by DFT": 7, "forms that DFT began to relax": 5}, "B3LYP-D4_harmonic_wavenumbers_cm⁻¹": "45 73 110 113 116 120 126 140 148 149 153 156 165 167 174 275 277 351 354 357 361 451 459 463 469 482 489 574 590 608 611 615 640 1581 1583 1584 1586 1588 1591 3744 3745 3746 3746 3747 3749 3816 3816 3818 3818 3820 3821", "B3LYP-D4_atoms_Å": "Ni 0.000 0.000 0.000; O -0.875 0.714 1.756; O 0.866 1.861 -0.376; O 1.684 -0.491 1.123; O -0.955 -1.823 0.335; O 0.916 -0.858 -1.666; O -1.671 0.610 -1.086; H -0.393 1.461 2.150; H -1.779 1.043 1.617; H 1.835 1.858 -0.316; H 0.664 2.232 -1.251; H 2.194 -1.231 0.754; H 1.489 -0.748 2.040; H -0.428 -2.600 0.085; H -1.201 -1.969 1.264; H 0.291 -1.131 -2.358; H 1.538 -0.257 -2.109; H -2.211 -0.131 -1.408; H -1.470 1.143 -1.873", "its_clusters_with_outer_waters": [{"hydrogen_bonds_given_to_the_outer_waters": 12, "hydrogen_bonds_taken_from_them": 6, "ωB97M-V_charge_on_them_e": 0.51, "B3LYP-D4_bonds_to_the_centre_Å": {"H₂O": [2.1, 2.103, 2.104, 2.112, 2.113, 2.114]}, "ωB97M-V_chemical_potential_less_that_with_no_outer_waters_kJ_per_mol": -19.2}, {"hydrogen_bonds_given_to_the_outer_waters": 12, "hydrogen_bonds_taken_from_them": 5, "ωB97M-V_charge_on_them_e": 0.55, "B3LYP-D4_bonds_to_the_centre_Å": {"H₂O": [2.098, 2.099, 2.101, 2.102, 2.119, 2.124]}, "ωB97M-V_chemical_potential_less_that_with_no_outer_waters_kJ_per_mol": -19.9}, {"hydrogen_bonds_given_to_the_outer_waters": 12, "hydrogen_bonds_taken_from_them": 5, "ωB97M-V_charge_on_them_e": 0.56, "B3LYP-D4_bonds_to_the_centre_Å": {"H₂O": [2.079, 2.094, 2.108, 2.108, 2.121, 2.14]}, "ωB97M-V_chemical_potential_less_that_with_no_outer_waters_kJ_per_mol": -19.3}], "the_first_cluster's_B3LYP-D4_atoms_Å": "Ni 0.000 0.000 0.000; O -0.900 0.440 1.859; O 1.090 1.795 0.012; O 1.523 -0.961 1.087; O -1.135 -1.782 -0.008; O 0.898 -0.550 -1.833; O -1.524 1.017 -1.033; H -0.447 1.215 2.273; H -1.839 0.726 1.698; H 2.076 1.697 -0.032; H 0.820 2.375 -0.739; H 2.276 -1.181 0.480; H 1.193 -1.816 1.453; H -1.080 -2.212 -0.895; H -0.760 -2.423 0.646; H 0.338 -1.224 -2.285; H 1.041 0.165 -2.498; H -2.055 0.466 -1.660; H -1.153 1.769 -1.550; O 3.768 1.404 0.247; H 3.653 1.258 1.220; H 4.408 2.126 0.151; O 3.448 -1.153 -0.819; H 2.671 -1.009 -1.399; H 3.733 -0.247 -0.571; O -0.996 -2.323 -2.667; H -1.830 -1.819 -2.824; H -1.040 -3.127 -3.206; O -0.017 2.988 -2.158; H 0.488 2.565 -2.892; H -0.169 3.912 -2.407; O 1.398 1.344 -3.787; H 1.066 1.089 -4.663; H 2.346 1.514 -3.915; O 2.929 0.761 2.782; H 2.404 0.072 2.316; H 2.272 1.468 2.940; O -3.859 -1.381 0.069; H -2.912 -1.638 0.174; H -4.381 -2.142 0.363; O 0.696 2.517 2.618; H 0.407 3.404 2.877; H 0.858 2.546 1.647; O -3.389 1.182 1.065; H -3.751 0.293 0.855; H -2.900 1.406 0.247; O -3.136 -0.658 -2.483; H -3.802 -0.326 -3.104; H -3.624 -0.959 -1.680; O 0.109 -3.100 2.000; H -0.321 -2.690 2.795; H 0.309 -4.022 2.218; O -1.003 -1.495 3.846; H -1.933 -1.645 4.075; H -1.016 -0.773 3.173"}], "run_times": ["a search by a learned potential (OrbMol-v2, with a cheap continuum), with single points by B3LYP-D4 in C-PCM water in PySCF, 6 runs (3 to 22 atoms): 18 to 205 s each on 8 vCPUs (AMD EPYC, Intel Xeon).", "relaxation of the likeliest forms by B3LYP-D4 in C-PCM water, in PySCF, 6 runs (19 to 22 atoms): 233 to 1,675 s each on 8 vCPUs (AMD EPYC, Intel Xeon).", "a search by a learned potential (OrbMol-v2, with a cheap continuum), with single points and forces by B3LYP-D4 in C-PCM water in PySCF, 3 runs (19 to 22 atoms): 167 to 189 s each on 8 vCPUs (AMD EPYC, Intel Xeon).", "relaxation of the likeliest forms by B3LYP-D4 in C-PCM water, in PySCF (3 atoms): 17 s on 4 vCPUs (AMD EPYC).", "vibrations by B3LYP-D4 in C-PCM water, in PySCF, 2 runs (2 to 3 atoms): 5 to 7 s each on 4 vCPUs (AMD EPYC).", "def2-TZVPD single points in PySCF, in four functionals in SMD water, and in ωB97M-V also in C-PCM and a vacuum, 15 runs (2 to 22 atoms): 5 to 761 s each on 4 vCPUs (AMD EPYC).", "vibrations by B3LYP-D4 in C-PCM water, in PySCF, 5 runs (19 atoms): 258 to 559 s each on 16 vCPUs (AMD EPYC, Intel Xeon).", "a search of outer waters by a learned potential (OrbMol-v2, with a cheap continuum), 7 runs (55 atoms): 633 to 1,310 s each on 32 vCPUs (AMD EPYC, Intel Xeon).", "relaxation with outer waters by B3LYP-D4 in C-PCM water, in PySCF, 7 runs (55 atoms): 886 to 1,873 s each on 16 vCPUs (AMD EPYC, Intel Xeon).", "def2-TZVPD single points in PySCF, in three functionals in SMD water, 7 runs (55 atoms): 1,381 to 2,177 s each on 16 vCPUs (AMD EPYC, Intel Xeon).", "vibrations with outer waters by B3LYP-D4 in C-PCM water, in PySCF, 15 runs (55 atoms): 1,627 to 4,240 s each on 32 vCPUs (AMD EPYC, Intel Xeon).", "relaxation by B3LYP-D4 in C-PCM water, in PySCF (2 atoms): 17 s on 4 vCPUs (AMD EPYC)."]}